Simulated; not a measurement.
{"formula": "NH4Sn(C2O4)F", "space_group": "P2_1/c", "property": "Mössbauer parameters", "of": {"nucleus": "119Sn"}, "method": {"name": "r²SCAN+rVV10", "program": "dft", "known_error": "In our tests its isomer shifts missed 27 measured ones by 0.12 mm/s on average, and its splittings were typically a quarter off, and too large for tin(II)."}, "notes": ["The parameters are for atoms at rest. Velocities are for the γ ray of 23.87 keV. The splitting has the sign of eQVzz, for the excited level's tabulated quadrupole moment Q of −132 mb (Stone, IAEA, INDC(NDS)-0833, 2021).", "The isomer shift is against CaSnO₃ or SnO₂, from the density at the nucleus by a straight line that is fitted to the measured shifts of 27 sites. How well it ranks similar crystals hasn't been tested.", "Spin–orbit coupling is left out, which can move the gradients at and beside Sn. In our tests it moved some heavy elements' by next to nothing, and Bi's in Bi₂Se₃ by over half.", "The remaining notes are on the crystal's structure and ground state.", "The gap in r²SCAN+rVV10 is typically 20 to 30% too narrow, by our tests."], "values": {"sites": {"Sn": {"isomer_shift_mm_per_s": 3.42, "quadrupole_splitting_mm_per_s": 1.96, "Vzz_1e21_V_per_m2": -23.3, "asymmetry": 0.29, "Vzz_axis": "at 41° to its shortest bond (to F)"}}}, "structure": {"cell": {"a": 7.956, "b": 9.733, "c": 7.588, "beta": 110.99}, "sites": [["N", "4e", 0.1029, 0.1934, 0.3917], ["H", "4e", -0.019, 0.7422, 0.7097], ["H", "4e", 0.0309, 0.1428, 0.4601], ["H", "4e", 0.1638, 0.1275, 0.3273], ["H", "4e", 0.1973, 0.2447, 0.9872], ["Sn", "4e", 0.3681, 0.6822, -0.0078], ["C", "4e", 0.2762, 0.5195, 0.5571], ["C", "4e", 0.3042, 0.5122, 0.3648], ["O", "4e", 0.2582, 0.0875, 0.1356], ["O", "4e", 0.3231, 0.099, 0.7982], ["O", "4e", 0.275, 0.6405, 0.6218], ["O", "4e", 0.3065, 0.631, 0.2915], ["F", "4e", 0.101, 0.6259, 0.8907]], "relaxed_in": "r²SCAN+rVV10", "starting_structure": "a calculated one from the Materials Project"}, "ground_state": {"method": "r²SCAN+rVV10", "program": "dft", "energy_above_hull_meV_per_atom": 99, "magnetic_order": "none"}, "notes_on_the_results": {"notes": ["By Löwdin's projections, Sn's valence shell holds 1.77 s and 1.23 p electrons, of which the p orbital along the axis of Vzz holds 0.57 electrons, and the two across it 0.33 each on average. These counts move charge from anions to cations, so they compare only between sites with like neighbours, and to about 0.03 electron. In our tests such counts followed large changes of a gradient, but not always those of about 10%. In a few test crystals an s electron was worth about +3.6 mm/s of shift, and a p electron −0.4."]}, "run_times": {"this_property": ["r²SCAN+rVV10 single point with electric field gradients (52 atoms, 72 k-points): 33 s on 16 vCPUs (Intel Xeon).", "r²SCAN+rVV10 single point (52 atoms, 72 k-points): 43 s on 16 vCPUs (Intel Xeon).", "Together these used 20 vCPU-minutes."]}}